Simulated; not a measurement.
{"formula": "La5Bi2Sb2", "space_group": "Cmce", "property": "Bader charges", "method": {"name": "r²SCAN+rVV10, with Bader's analysis of the density", "program": "our DFT code", "known_error": "In our tests on over 100 crystals, our DFT code's and VASP's mean charges of an element differed by 0.01 e in the median, and by about 0.3 e at most, in perchlorates, where our DFT code's match a calculation with all the electrons."}, "notes": ["Sites are numbered by element in the order of the structure's list, and are given only where an element's atoms differ by 0.05 e or more.", "A Bader charge is not an oxidation state: in a salt it's usually smaller, and in an alloy it also counts how the atoms share the space.", "Our own script averages the atoms' charges, and gives any maximum of the density on a bond between two like atoms of a non-metal or metalloid to those atoms.", "Electrons between the atoms, as in an electride, count as an atom's unless the density has a maximum there.", "The values leave out spin–orbit coupling."], "caution": "The crystal's structure or ground state is in some doubt; see the notes after the results.", "structure": {"cell": {"a": 16.38, "b": 8.602, "c": 8.637}, "sites": [["La", "4a", 0, 0, 0], ["La", "16g", 0.1337, 0.1615, 0.34], ["Bi", "8d", 0.2019, 0, 0], ["Sb", "8f", 0, 0.1421, 0.6421]], "relaxed_in": "r²SCAN+rVV10", "starting_structure": "a calculated one from the Alexandria database"}, "values": {"mean_charges_e": {"La": 1.34, "Bi": -1.67, "Sb": -1.68}, "charges_of_unlike_sites_e": {"La1": 1.22, "La2": 1.37}, "mean_basin_volumes_Å3": {"La": 26.2, "Bi": 47.1, "Sb": 39.5}}, "ground_state": {"method": "r²SCAN+rVV10", "program": "our DFT code", "energy_above_hull_meV_per_atom": 41, "magnetic_order": "ferromagnetic", "kind_of_order_is_decided_in_this_method": false}, "notes_on_the_results": {"notes": ["The remaining notes are on the crystal's structure and ground state.", "The magnetic order is undecided, since the lowest states are too close to rank with confidence. DFT often gives a metal weak moments that the real one lacks, so this one's may not be real."]}, "run_times": {"this_property": ["Our DFT code, r²SCAN+rVV10 single point with Bader charges (18 atoms, 144 k-points, spin-polarised): 18 min on 16 vCPUs (Intel Xeon)."]}}